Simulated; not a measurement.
{"material": "amorphous Zr₀.₇Sr₀.₃O₁.₇ on 4H-SiC", "family": "amorphous insulators on GaN and silicon carbide", "design": {"channel": "4H-SiC", "host": "Zr", "guest": "Sr", "share": 0.3, "nitrogen": 0}, "what": "one periodic stack of amorphous Zr₀.₇Sr₀.₃O₁.₇ and 4H-SiC(0001), with two interfaces", "formula": "Sr10Zr24C120H24O70Si120", "method": "Quenched from the melt with the learned potential PET-MAD, and partly relaxed in r²SCAN with the channel's inner planes held. The barriers use this stack's line-up, HSE06 edges for the channel, and dielectric-dependent PBE0 edges for the vibrating glass. The channel is two mirrored halves, whose backs are capped with hydrogen and face each other across a gap.", "check_against_measurements": {"summary": "Barriers for holes were compared with 18 photoemission values from three groups, mostly of simple oxides on GaN. A change of insulator within one group's values was 0.63 eV off, against 1.03 eV for predicting no change, but among the metal oxides alone it was hardly better than predicting no change. Barriers for electrons failed the same check (1.6 eV off, no better than no change), and oxynitrides, the interface's own dipole and the other properties are unchecked.", "properties": {"barrier for holes": {"bar": "missed, with an error in a change of 0.63 eV, where 0.5 was allowed and predicting no change gives 1.03", "least_change_taken_as_resolved": "0.65 eV"}}, "failed": {"barrier for electrons": "an error in a change of 1.63 eV, against a bar of 0.50 and 1.60 for predicting no change"}}, "known_limit": "Against 12 measured cases on GaN and SiC, ten of this method's conduction edges were within about 0.8 eV, as often high as low. MgO's was about 3 eV too low, and that of an oxide of Al and Ti 1.5 eV too high. So a change in the barrier for electrons between insulators was no better than predicting none.", "caveats": ["By our own rule, a cell is partly crystallised if its cations' strongest Bragg peak is over half a perfect crystal's. Glassy ones have 0.15 to 0.4 of it, and some lie between.", "The hybrid's gaps of these glasses can miss those of real films by about 2 eV either way. Silica's is 9.9 eV against a measured 8.9 (Afanas'ev and Stesmans, 2000), and MgO's barriers on GaN are 2.3 eV for holes and 0.1 for electrons, against a measured 1.2 and 2.8 (Supardan and colleagues, 2019)."], "quench_ps": 13.8, "partly_crystallised": false, "strongest_bragg_peak_of_the_cations": 0.298, "barriers_ev": {"electrons": 0.291, "holes": 2.381}, "r2scan_gap_at_one_k_point_ev": 2.644, "largest_force_left_ev_angstrom": 0.072, "structure_from_learned_potential": {"lattice_angstrom": [[9.228, 5.328, 0.0], [-9.228, 5.328, 0.0], [0.0, 0.0, 44.809]], "sites_fractional": [["Si", 0.9994, 0.499, 0.6114], ["Si", 0.1644, 0.8338, 0.6115], ["Si", 0.9988, 0.0016, 0.6104], ["Si", 0.1671, 0.3332, 0.6108], ["Si", 0.3325, 0.6662, 0.6125], ["Si", 0.3306, 0.1652, 0.6109], ["Si", 0.5037, 0.503, 0.6117], ["Si", 0.6706, 0.8378, 0.6134], ["Si", 0.4969, 0.9968, 0.6124], ["Si", 0.6668, 0.3339, 0.6111], ["Si", 0.8342, 0.6675, 0.6116], ["Si", 0.8314, 0.1695, 0.614], ["C", 0.1671, 0.6679, 0.5982], ["C", 0.332, 0.9994, 0.5978], ["C", 0.1664, 0.1674, 0.597], ["C", 0.3348, 0.5014, 0.5982], ["C", 0.4996, 0.8318, 0.5987], ["C", 0.4984, 0.3335, 0.5979], ["C", 0.668, 0.6692, 0.5981], ["C", 0.8334, 0.0037, 0.598], ["C", 0.6638, 0.1649, 0.5984], ["C", 0.8339, 0.5005, 0.5973], ["C", 0.9996, 0.8342, 0.5975], ["C", 0.9998, 0.3327, 0.5979], ["Si", 0.1669, 0.667, 0.5556], ["Si", 0.3333, 0.9999, 0.5554], ["Si", 0.1664, 0.1669, 0.555], ["Si", 0.3338, 0.5007, 0.5556], ["Si", 0.5, 0.8329, 0.556], ["Si", 0.4997, 0.3334, 0.5555], ["Si", 0.6668, 0.6673, 0.5557], ["Si", 0.833, 0.0008, 0.5558], ["Si", 0.6662, 0.166, 0.5559], ["Si", 0.8335, 0.5, 0.5554], ["Si", 0.9997, 0.8332, 0.5553], ["Si", 0.9994, 0.3326, 0.5556], ["C", 0.1667, 0.5, 0.5415], ["C", 0.3333, 0.8333, 0.5415], ["C", 0.1667, 1.0, 0.5415], ["C", 0.3333, 0.3333, 0.5415], ["C", 0.5, 0.6667, 0.5415], ["C", 0.5, 0.1667, 0.5415], ["C", 0.6667, 0.5, 0.5415], ["C", 0.8333, 0.8333, 0.5415], ["C", 0.6667, 1.0, 0.5415], ["C", 0.8333, 0.3333, 0.5415], ["C", 0.0, 0.6667, 0.5415], ["C", 0.0, 0.1667, 0.5415], ["Si", 0.1667, 0.5, 0.4992], ["Si", 0.3333, 0.8333, 0.4992], ["Si", 0.1667, 1.0, 0.4992], ["Si", 0.3333, 0.3333, 0.4992], ["Si", 0.5, 0.6667, 0.4992], ["Si", 0.5, 0.1667, 0.4992], ["Si", 0.6667, 0.5, 0.4992], ["Si", 0.8333, 0.8333, 0.4992], ["Si", 0.6667, 1.0, 0.4992], ["Si", 0.8333, 0.3333, 0.4992], ["Si", 0.0, 0.6667, 0.4992], ["Si", 0.0, 0.1667, 0.4992], ["C", 0.1667, 0.6667, 0.4851], ["C", 0.3333, 0.0, 0.4851], ["C", 0.1667, 0.1667, 0.4851], ["C", 0.3333, 0.5, 0.4851], ["C", 0.5, 0.8333, 0.4851], ["C", 0.5, 0.3333, 0.4851], ["C", 0.6667, 0.6667, 0.4851], ["C", 0.8333, 0.0, 0.4851], ["C", 0.6667, 0.1667, 0.4851], ["C", 0.8333, 0.5, 0.4851], ["C", 0.0, 0.8333, 0.4851], ["C", 0.0, 0.3333, 0.4851], ["Si", 0.1667, 0.6667, 0.443], ["Si", 0.3333, 0.0, 0.443], ["Si", 0.1667, 0.1667, 0.443], ["Si", 0.3333, 0.5, 0.443], ["Si", 0.5, 0.8333, 0.443], ["Si", 0.5, 0.3333, 0.443], ["Si", 0.6667, 0.6667, 0.443], ["Si", 0.8333, 0.0, 0.443], ["Si", 0.6667, 0.1667, 0.443], ["Si", 0.8333, 0.5, 0.443], ["Si", 0.0, 0.8333, 0.443], ["Si", 0.0, 0.3333, 0.443], ["C", 1.0, 0.5, 0.4291], ["C", 0.1667, 0.8333, 0.4291], ["C", 0.0, 0.0, 0.4291], ["C", 0.1667, 0.3333, 0.4291], ["C", 0.3333, 0.6667, 0.4291], ["C", 0.3333, 0.1667, 0.4291], ["C", 0.5, 0.5, 0.4291], ["C", 0.6667, 0.8333, 0.4291], ["C", 0.5, 1.0, 0.4291], ["C", 0.6667, 0.3333, 0.4291], ["C", 0.8333, 0.6667, 0.4291], ["C", 0.8333, 0.1667, 0.4291], ["Si", 1.0, 0.5, 0.3868], ["Si", 0.1667, 0.8333, 0.3868], ["Si", 0.0, 0.0, 0.3868], ["Si", 0.1667, 0.3333, 0.3868], ["Si", 0.3333, 0.6667, 0.3868], ["Si", 0.3333, 0.1667, 0.3868], ["Si", 0.5, 0.5, 0.3868], ["Si", 0.6667, 0.8333, 0.3868], ["Si", 0.5, 1.0, 0.3868], ["Si", 0.6667, 0.3333, 0.3868], ["Si", 0.8333, 0.6667, 0.3868], ["Si", 0.8333, 0.1667, 0.3868], ["C", 0.1667, 0.6667, 0.3727], ["C", 0.3333, 0.0, 0.3727], ["C", 0.1667, 0.1667, 0.3727], ["C", 0.3333, 0.5, 0.3727], ["C", 0.5, 0.8333, 0.3727], ["C", 0.5, 0.3333, 0.3727], ["C", 0.6667, 0.6667, 0.3727], ["C", 0.8333, 0.0, 0.3727], ["C", 0.6667, 0.1667, 0.3727], ["C", 0.8333, 0.5, 0.3727], ["C", 0.0, 0.8333, 0.3727], ["C", 0.0, 0.3333, 0.3727], ["H", 0.1667, 0.6667, 0.3489], ["H", 0.3333, 0.0, 0.3489], ["H", 0.1667, 0.1667, 0.3489], ["H", 0.3333, 0.5, 0.3489], ["H", 0.5, 0.8333, 0.3489], ["H", 0.5, 0.3333, 0.3489], ["H", 0.6667, 0.6667, 0.3489], ["H", 0.8333, 0.0, 0.3489], ["H", 0.6667, 0.1667, 0.3489], ["H", 0.8333, 0.5, 0.3489], ["H", 0.0, 0.8333, 0.3489], ["H", 0.0, 0.3333, 0.3489], ["Si", 0.0028, 0.5048, 0.9997], ["Si", 0.1692, 0.836, 0.0018], ["Si", 0.0008, 0.003, 0.0013], ["Si", 0.1677, 0.3362, 0.9988], ["Si", 0.3359, 0.6659, 0.0007], ["Si", 0.3277, 0.162, 0.9972], ["Si", 0.4988, 0.5, 0.9983], ["Si", 0.6679, 0.8331, 0.9998], ["Si", 0.5008, 0.0006, 0.0001], ["Si", 0.6658, 0.3333, 0.9998], ["Si", 0.8397, 0.6734, 0.9997], ["Si", 0.8327, 0.1667, 0.0006], ["C", 0.169, 0.6681, 0.0142], ["C", 0.3355, 0.0025, 0.014], ["C", 0.1677, 0.1699, 0.0135], ["C", 0.3342, 0.4996, 0.0139], ["C", 0.5012, 0.8337, 0.0138], ["C", 0.4967, 0.3316, 0.012], ["C", 0.6666, 0.6657, 0.0132], ["C", 0.8332, 0.001, 0.0143], ["C", 0.6675, 0.1676, 0.0142], ["C", 0.8343, 0.5013, 0.0133], ["C", 0.0039, 0.8383, 0.0151], ["C", 0.0, 0.3352, 0.0132], ["Si", 0.1669, 0.6667, 0.0564], ["Si", 0.3339, 0.0011, 0.0561], ["Si", 0.1674, 0.1676, 0.0558], ["Si", 0.3337, 0.4996, 0.056], ["Si", 0.5002, 0.8333, 0.0561], ["Si", 0.4989, 0.3329, 0.0552], ["Si", 0.6662, 0.6661, 0.0556], ["Si", 0.8332, 0.0001, 0.0564], ["Si", 0.6669, 0.1669, 0.0562], ["Si", 0.8334, 0.5001, 0.0558], ["Si", 0.0006, 0.8343, 0.0566], ["Si", 1.0, 0.3337, 0.0559], ["C", 0.1667, 0.5, 0.0701], ["C", 0.3333, 0.8333, 0.0701], ["C", 0.1667, 1.0, 0.0701], ["C", 0.3333, 0.3333, 0.0701], ["C", 0.5, 0.6667, 0.0701], ["C", 0.5, 0.1667, 0.0701], ["C", 0.6667, 0.5, 0.0701], ["C", 0.8333, 0.8333, 0.0701], ["C", 0.6667, 1.0, 0.0701], ["C", 0.8333, 0.3333, 0.0701], ["C", 0.0, 0.6667, 0.0701], ["C", 0.0, 0.1667, 0.0701], ["Si", 0.1667, 0.5, 0.1124], ["Si", 0.3333, 0.8333, 0.1124], ["Si", 0.1667, 1.0, 0.1124], ["Si", 0.3333, 0.3333, 0.1124], ["Si", 0.5, 0.6667, 0.1124], ["Si", 0.5, 0.1667, 0.1124], ["Si", 0.6667, 0.5, 0.1124], ["Si", 0.8333, 0.8333, 0.1124], ["Si", 0.6667, 1.0, 0.1124], ["Si", 0.8333, 0.3333, 0.1124], ["Si", 0.0, 0.6667, 0.1124], ["Si", 0.0, 0.1667, 0.1124], ["C", 0.1667, 0.6667, 0.1265], ["C", 0.3333, 0.0, 0.1265], ["C", 0.1667, 0.1667, 0.1265], ["C", 0.3333, 0.5, 0.1265], ["C", 0.5, 0.8333, 0.1265], ["C", 0.5, 0.3333, 0.1265], ["C", 0.6667, 0.6667, 0.1265], ["C", 0.8333, 0.0, 0.1265], ["C", 0.6667, 0.1667, 0.1265], ["C", 0.8333, 0.5, 0.1265], ["C", 0.0, 0.8333, 0.1265], ["C", 0.0, 0.3333, 0.1265], ["Si", 0.1667, 0.6667, 0.1686], ["Si", 0.3333, 0.0, 0.1686], ["Si", 0.1667, 0.1667, 0.1686], ["Si", 0.3333, 0.5, 0.1686], ["Si", 0.5, 0.8333, 0.1686], ["Si", 0.5, 0.3333, 0.1686], ["Si", 0.6667, 0.6667, 0.1686], ["Si", 0.8333, 0.0, 0.1686], ["Si", 0.6667, 0.1667, 0.1686], ["Si", 0.8333, 0.5, 0.1686], ["Si", 0.0, 0.8333, 0.1686], ["Si", 0.0, 0.3333, 0.1686], ["C", 1.0, 0.5, 0.1825], ["C", 0.1667, 0.8333, 0.1825], ["C", 0.0, 0.0, 0.1825], ["C", 0.1667, 0.3333, 0.1825], ["C", 0.3333, 0.6667, 0.1825], ["C", 0.3333, 0.1667, 0.1825], ["C", 0.5, 0.5, 0.1825], ["C", 0.6667, 0.8333, 0.1825], ["C", 0.5, 1.0, 0.1825], ["C", 0.6667, 0.3333, 0.1825], ["C", 0.8333, 0.6667, 0.1825], ["C", 0.8333, 0.1667, 0.1825], ["Si", 1.0, 0.5, 0.2248], ["Si", 0.1667, 0.8333, 0.2248], ["Si", 0.0, 0.0, 0.2248], ["Si", 0.1667, 0.3333, 0.2248], ["Si", 0.3333, 0.6667, 0.2248], ["Si", 0.3333, 0.1667, 0.2248], ["Si", 0.5, 0.5, 0.2248], ["Si", 0.6667, 0.8333, 0.2248], ["Si", 0.5, 1.0, 0.2248], ["Si", 0.6667, 0.3333, 0.2248], ["Si", 0.8333, 0.6667, 0.2248], ["Si", 0.8333, 0.1667, 0.2248], ["C", 0.1667, 0.6667, 0.2388], ["C", 0.3333, 0.0, 0.2388], ["C", 0.1667, 0.1667, 0.2388], ["C", 0.3333, 0.5, 0.2388], ["C", 0.5, 0.8333, 0.2388], ["C", 0.5, 0.3333, 0.2388], ["C", 0.6667, 0.6667, 0.2388], ["C", 0.8333, 0.0, 0.2388], ["C", 0.6667, 0.1667, 0.2388], ["C", 0.8333, 0.5, 0.2388], ["C", 0.0, 0.8333, 0.2388], ["C", 0.0, 0.3333, 0.2388], ["H", 0.1667, 0.6667, 0.2627], ["H", 0.3333, 0.0, 0.2627], ["H", 0.1667, 0.1667, 0.2627], ["H", 0.3333, 0.5, 0.2627], ["H", 0.5, 0.8333, 0.2627], ["H", 0.5, 0.3333, 0.2627], ["H", 0.6667, 0.6667, 0.2627], ["H", 0.8333, 0.0, 0.2627], ["H", 0.6667, 0.1667, 0.2627], ["H", 0.8333, 0.5, 0.2627], ["H", 0.0, 0.8333, 0.2627], ["H", 0.0, 0.3333, 0.2627], ["O", 0.0363, 0.357, 0.7148], ["O", 0.1754, 0.2658, 0.8251], ["Zr", 0.1348, 0.9734, 0.9339], ["Zr", 0.8274, 0.7798, 0.7377], ["Sr", 0.3343, 0.0319, 0.7509], ["O", 0.5105, 0.0105, 0.9638], ["O", 0.3145, 0.466, 0.7026], ["Zr", 0.1764, 0.296, 0.7398], ["O", 0.681, 0.8482, 0.6493], ["O", 0.8246, 0.3382, 0.9143], ["O", 0.1492, 0.9315, 0.8076], ["O", 0.9281, 0.8802, 0.9123], ["O", 0.5212, 0.3382, 0.6961], ["O", 0.3073, 0.9896, 0.6987], ["O", 0.4076, 0.217, 0.8362], ["O", 0.6912, 0.6244, 0.7099], ["Zr", 0.3575, 0.3315, 0.6767], ["O", 0.164, 0.3468, 0.9623], ["O", 0.4983, 0.1208, 0.9018], ["O", 0.6617, 0.2703, 0.8059], ["Zr", 0.3868, 0.5458, 0.9269], ["O", 0.4731, 0.5381, 0.8299], ["O", 0.0024, 0.1649, 0.7619], ["Zr", 0.0142, 0.7241, 0.7924], ["O", 0.245, 0.1849, 0.7721], ["O", 0.5964, 0.1949, 0.7426], ["O", 0.2086, 0.0939, 0.8935], ["Zr", 0.4989, 0.9158, 0.8827], ["O", 0.8593, 0.601, 0.7577], ["O", 0.5746, 0.6398, 0.9067], ["Zr", 0.9935, 0.5258, 0.7337], ["Zr", 0.3779, 0.3737, 0.8022], ["O", 0.1843, 0.1734, 0.7029], ["Zr", 0.3259, 0.8288, 0.6792], ["O", 0.9164, 0.857, 0.7793], ["Sr", 0.0701, 0.8508, 0.8625], ["Sr", 0.54, 0.6995, 0.6878], ["O", 0.6431, 0.0997, 0.8509], ["O", 0.0214, 0.5173, 0.9624], ["O", 0.3606, 0.9217, 0.8536], ["O", 0.1497, 0.8132, 0.9097], ["O", 0.2708, 0.4555, 0.7725], ["O", 0.4785, 0.9783, 0.649], ["O", 0.3221, 0.6598, 0.6505], ["Zr", 0.8282, 0.9653, 0.9333], ["O", 0.8119, 0.688, 0.849], ["O", 0.8271, 0.177, 0.6501], ["Zr", 0.1174, 0.2249, 0.8731], ["O", 0.5091, 0.5018, 0.6491], ["O", 0.1744, 0.8364, 0.965], ["O", 0.3861, 0.7497, 0.9102], ["Zr", 0.4231, 0.244, 0.8808], ["O", 0.6801, 0.8421, 0.9635], ["Sr", 0.6086, 0.1676, 0.687], ["Zr", 0.8038, 0.0435, 0.849], ["O", 0.8312, 0.165, 0.9626], ["O", 0.9862, 0.879, 0.7085], ["O", 0.5377, 0.4252, 0.7738], ["Zr", 0.6455, 0.163, 0.9348], ["O", 0.6675, 0.3421, 0.6473], ["O", 0.3137, 0.1586, 0.648], ["O", 0.7257, 0.8874, 0.7309], ["O", 0.1638, 0.5034, 0.9132], ["O", 0.6616, 0.3244, 0.9631], ["Zr", 0.1351, 0.4683, 0.6765], ["O", 0.0085, 0.0047, 0.6471], ["O", 0.3246, 0.3737, 0.8922], ["O", 0.8953, 0.3741, 0.7647], ["O", 0.8342, 0.6623, 0.6479], ["O", 0.8624, 0.6926, 0.9647], ["Zr", 0.7186, 0.5076, 0.678], ["O", 0.2966, 0.1331, 0.961], ["O", 0.1442, 0.6987, 0.763], ["O", 0.9946, 0.1694, 0.9118], ["Sr", 0.0452, 0.389, 0.8064], ["O", 0.8449, 0.0607, 0.8075], ["Zr", 0.6222, 0.6342, 0.8617], ["Sr", 0.802, 0.3936, 0.8566], ["O", 0.4599, 0.8554, 0.7113], ["O", 0.4687, 0.9569, 0.7867], ["Sr", 0.7205, 0.5366, 0.9301], ["Zr", 0.6877, 0.3696, 0.7669], ["Zr", 0.483, 0.0727, 0.8222], ["O", 0.3367, 0.6599, 0.9637], ["O", 0.6102, 0.4299, 0.8793], ["Sr", 0.7369, 0.0831, 0.7626], ["O", 0.993, 0.0291, 0.8508], ["O", 0.4888, 0.5002, 0.9611], ["O", 0.9981, 0.0063, 0.9642], ["O", 0.1635, 0.6428, 0.7017], ["Sr", 0.8597, 0.0313, 0.6834], ["Zr", 0.9985, 0.3392, 0.9343], ["Zr", 0.1981, 0.6944, 0.9351], ["O", 0.0098, 0.4952, 0.6477], ["Sr", 0.3848, 0.723, 0.7591], ["O", 0.8318, 0.4523, 0.7046], ["Zr", 0.0503, 0.0608, 0.7989], ["Zr", 0.1387, 0.9843, 0.6776], ["O", 0.9554, 0.2631, 0.8576], ["O", 0.9974, 0.5883, 0.8233], ["O", 0.6892, 0.0181, 0.9099], ["O", 0.1651, 0.8416, 0.6488], ["O", 0.6247, 0.8404, 0.8603], ["O", 0.1813, 0.3406, 0.6481]]}, "structure_after_r2scan": {"lattice_angstrom": [[9.228, 5.328, 0.0], [-9.228, 5.328, 0.0], [0.0, 0.0, 44.809]], "sites_fractional": [["Si", 0.0007, 0.4981, 0.6114], ["Si", 0.1648, 0.8329, 0.6115], ["Si", 0.998, 0.9996, 0.6109], ["Si", 0.1677, 0.3316, 0.611], ["Si", 0.3327, 0.6654, 0.6121], ["Si", 0.3287, 0.1614, 0.6111], ["Si", 0.5032, 0.5004, 0.6118], ["Si", 0.6673, 0.8334, 0.6128], ["Si", 0.4971, 0.9979, 0.6116], ["Si", 0.6677, 0.3332, 0.6109], ["Si", 0.834, 0.6661, 0.6115], ["Si", 0.8323, 0.1671, 0.6134], ["C", 0.1671, 0.667, 0.5981], ["C", 0.3314, 0.9981, 0.5973], ["C", 0.1655, 0.1655, 0.5972], ["C", 0.3351, 0.5002, 0.5983], ["C", 0.4991, 0.8316, 0.5983], ["C", 0.4978, 0.3309, 0.5982], ["C", 0.6673, 0.6665, 0.5979], ["C", 0.8322, 0.0005, 0.5981], ["C", 0.6652, 0.1649, 0.5981], ["C", 0.8349, 0.4999, 0.5974], ["C", 0.9995, 0.8331, 0.5977], ["C", 0.0004, 0.3315, 0.5979], ["Si", 0.1669, 0.6669, 0.5556], ["Si", 0.3329, 0.9997, 0.5553], ["Si", 0.1662, 0.1665, 0.5552], ["Si", 0.3339, 0.5004, 0.5556], ["Si", 0.4998, 0.8328, 0.5558], ["Si", 0.4993, 0.3327, 0.5556], ["Si", 0.6667, 0.6667, 0.5557], ["Si", 0.8329, 0.0002, 0.5558], ["Si", 0.6665, 0.166, 0.5558], ["Si", 0.8338, 0.5, 0.5554], ["Si", 0.9998, 0.8331, 0.5554], ["Si", 0.9997, 0.3324, 0.5557], ["C", 0.1667, 0.5, 0.5415], ["C", 0.3333, 0.8333, 0.5415], ["C", 0.1667, 1.0, 0.5415], ["C", 0.3333, 0.3333, 0.5415], ["C", 0.5, 0.6667, 0.5415], ["C", 0.5, 0.1667, 0.5415], ["C", 0.6667, 0.5, 0.5415], ["C", 0.8333, 0.8333, 0.5415], ["C", 0.6667, 1.0, 0.5415], ["C", 0.8333, 0.3333, 0.5415], ["C", 0.0, 0.6667, 0.5415], ["C", 0.0, 0.1667, 0.5415], ["Si", 0.1667, 0.5, 0.4992], ["Si", 0.3333, 0.8333, 0.4992], ["Si", 0.1667, 1.0, 0.4992], ["Si", 0.3333, 0.3333, 0.4992], ["Si", 0.5, 0.6667, 0.4992], ["Si", 0.5, 0.1667, 0.4992], ["Si", 0.6667, 0.5, 0.4992], ["Si", 0.8333, 0.8333, 0.4992], ["Si", 0.6667, 1.0, 0.4992], ["Si", 0.8333, 0.3333, 0.4992], ["Si", 0.0, 0.6667, 0.4992], ["Si", 0.0, 0.1667, 0.4992], ["C", 0.1667, 0.6667, 0.4851], ["C", 0.3333, 0.0, 0.4851], ["C", 0.1667, 0.1667, 0.4851], ["C", 0.3333, 0.5, 0.4851], ["C", 0.5, 0.8333, 0.4851], ["C", 0.5, 0.3333, 0.4851], ["C", 0.6667, 0.6667, 0.4851], ["C", 0.8333, 0.0, 0.4851], ["C", 0.6667, 0.1667, 0.4851], ["C", 0.8333, 0.5, 0.4851], ["C", 0.0, 0.8333, 0.4851], ["C", 0.0, 0.3333, 0.4851], ["Si", 0.1667, 0.6667, 0.443], ["Si", 0.3333, 0.0, 0.443], ["Si", 0.1667, 0.1667, 0.443], ["Si", 0.3333, 0.5, 0.443], ["Si", 0.5, 0.8333, 0.443], ["Si", 0.5, 0.3333, 0.443], ["Si", 0.6667, 0.6667, 0.443], ["Si", 0.8333, 0.0, 0.443], ["Si", 0.6667, 0.1667, 0.443], ["Si", 0.8333, 0.5, 0.443], ["Si", 0.0, 0.8333, 0.443], ["Si", 0.0, 0.3333, 0.443], ["C", 1.0, 0.5, 0.4291], ["C", 0.1667, 0.8333, 0.4291], ["C", 0.0, 0.0, 0.4291], ["C", 0.1667, 0.3333, 0.4291], ["C", 0.3333, 0.6667, 0.4291], ["C", 0.3333, 0.1667, 0.4291], ["C", 0.5, 0.5, 0.4291], ["C", 0.6667, 0.8333, 0.4291], ["C", 0.5, 1.0, 0.4291], ["C", 0.6667, 0.3333, 0.4291], ["C", 0.8333, 0.6667, 0.4291], ["C", 0.8333, 0.1667, 0.4291], ["Si", 1.0, 0.5, 0.3868], ["Si", 0.1667, 0.8333, 0.3868], ["Si", 0.0, 0.0, 0.3868], ["Si", 0.1667, 0.3333, 0.3868], ["Si", 0.3333, 0.6667, 0.3868], ["Si", 0.3333, 0.1667, 0.3868], ["Si", 0.5, 0.5, 0.3868], ["Si", 0.6667, 0.8333, 0.3868], ["Si", 0.5, 1.0, 0.3868], ["Si", 0.6667, 0.3333, 0.3868], ["Si", 0.8333, 0.6667, 0.3868], ["Si", 0.8333, 0.1667, 0.3868], ["C", 0.1667, 0.6667, 0.3727], ["C", 0.3333, 0.0, 0.3727], ["C", 0.1667, 0.1667, 0.3727], ["C", 0.3333, 0.5, 0.3727], ["C", 0.5, 0.8333, 0.3727], ["C", 0.5, 0.3333, 0.3727], ["C", 0.6667, 0.6667, 0.3727], ["C", 0.8333, 0.0, 0.3727], ["C", 0.6667, 0.1667, 0.3727], ["C", 0.8333, 0.5, 0.3727], ["C", 0.0, 0.8333, 0.3727], ["C", 0.0, 0.3333, 0.3727], ["H", 0.1667, 0.6667, 0.3489], ["H", 0.3333, 0.0, 0.3489], ["H", 0.1667, 0.1667, 0.3489], ["H", 0.3333, 0.5, 0.3489], ["H", 0.5, 0.8333, 0.3489], ["H", 0.5, 0.3333, 0.3489], ["H", 0.6667, 0.6667, 0.3489], ["H", 0.8333, 0.0, 0.3489], ["H", 0.6667, 0.1667, 0.3489], ["H", 0.8333, 0.5, 0.3489], ["H", 0.0, 0.8333, 0.3489], ["H", 0.0, 0.3333, 0.3489], ["Si", 0.0012, 0.5039, 0.9997], ["Si", 0.168, 0.8349, 0.0019], ["Si", 0.9998, 0.0021, 0.0013], ["Si", 0.1672, 0.3356, 0.9987], ["Si", 0.335, 0.6655, 0.0007], ["Si", 0.3266, 0.1608, 0.9974], ["Si", 0.4976, 0.4992, 0.9985], ["Si", 0.6668, 0.8319, 0.9999], ["Si", 0.4996, 0.9995, 0.0002], ["Si", 0.6643, 0.3319, 0.9997], ["Si", 0.8382, 0.672, 0.9996], ["Si", 0.8312, 0.1652, 0.0006], ["C", 0.1679, 0.6672, 0.0142], ["C", 0.3345, 0.0013, 0.0141], ["C", 0.1668, 0.1692, 0.0134], ["C", 0.3332, 0.4992, 0.0139], ["C", 0.5003, 0.833, 0.0138], ["C", 0.4959, 0.3307, 0.012], ["C", 0.6658, 0.6649, 0.0133], ["C", 0.8323, 0.0001, 0.0143], ["C", 0.6664, 0.1667, 0.0141], ["C", 0.8329, 0.5002, 0.0132], ["C", 0.0027, 0.8372, 0.015], ["C", 0.9991, 0.3342, 0.013], ["Si", 0.1668, 0.6665, 0.0563], ["Si", 0.3337, 0.0008, 0.0561], ["Si", 0.1672, 0.1675, 0.0558], ["Si", 0.3334, 0.4995, 0.056], ["Si", 0.5, 0.8331, 0.056], ["Si", 0.4986, 0.3326, 0.0552], ["Si", 0.6661, 0.6659, 0.0556], ["Si", 0.833, 0.9999, 0.0563], ["Si", 0.6667, 0.1667, 0.0562], ["Si", 0.8331, 0.4998, 0.0557], ["Si", 0.0004, 0.8341, 0.0565], ["Si", 0.9997, 0.3334, 0.0558], ["C", 0.1667, 0.5, 0.0701], ["C", 0.3333, 0.8333, 0.0701], ["C", 0.1667, 1.0, 0.0701], ["C", 0.3333, 0.3333, 0.0701], ["C", 0.5, 0.6667, 0.0701], ["C", 0.5, 0.1667, 0.0701], ["C", 0.6667, 0.5, 0.0701], ["C", 0.8333, 0.8333, 0.0701], ["C", 0.6667, 1.0, 0.0701], ["C", 0.8333, 0.3333, 0.0701], ["C", 0.0, 0.6667, 0.0701], ["C", 0.0, 0.1667, 0.0701], ["Si", 0.1667, 0.5, 0.1124], ["Si", 0.3333, 0.8333, 0.1124], ["Si", 0.1667, 1.0, 0.1124], ["Si", 0.3333, 0.3333, 0.1124], ["Si", 0.5, 0.6667, 0.1124], ["Si", 0.5, 0.1667, 0.1124], ["Si", 0.6667, 0.5, 0.1124], ["Si", 0.8333, 0.8333, 0.1124], ["Si", 0.6667, 1.0, 0.1124], ["Si", 0.8333, 0.3333, 0.1124], ["Si", 0.0, 0.6667, 0.1124], ["Si", 0.0, 0.1667, 0.1124], ["C", 0.1667, 0.6667, 0.1265], ["C", 0.3333, 0.0, 0.1265], ["C", 0.1667, 0.1667, 0.1265], ["C", 0.3333, 0.5, 0.1265], ["C", 0.5, 0.8333, 0.1265], ["C", 0.5, 0.3333, 0.1265], ["C", 0.6667, 0.6667, 0.1265], ["C", 0.8333, 0.0, 0.1265], ["C", 0.6667, 0.1667, 0.1265], ["C", 0.8333, 0.5, 0.1265], ["C", 0.0, 0.8333, 0.1265], ["C", 0.0, 0.3333, 0.1265], ["Si", 0.1667, 0.6667, 0.1686], ["Si", 0.3333, 0.0, 0.1686], ["Si", 0.1667, 0.1667, 0.1686], ["Si", 0.3333, 0.5, 0.1686], ["Si", 0.5, 0.8333, 0.1686], ["Si", 0.5, 0.3333, 0.1686], ["Si", 0.6667, 0.6667, 0.1686], ["Si", 0.8333, 0.0, 0.1686], ["Si", 0.6667, 0.1667, 0.1686], ["Si", 0.8333, 0.5, 0.1686], ["Si", 0.0, 0.8333, 0.1686], ["Si", 0.0, 0.3333, 0.1686], ["C", 1.0, 0.5, 0.1825], ["C", 0.1667, 0.8333, 0.1825], ["C", 0.0, 0.0, 0.1825], ["C", 0.1667, 0.3333, 0.1825], ["C", 0.3333, 0.6667, 0.1825], ["C", 0.3333, 0.1667, 0.1825], ["C", 0.5, 0.5, 0.1825], ["C", 0.6667, 0.8333, 0.1825], ["C", 0.5, 1.0, 0.1825], ["C", 0.6667, 0.3333, 0.1825], ["C", 0.8333, 0.6667, 0.1825], ["C", 0.8333, 0.1667, 0.1825], ["Si", 1.0, 0.5, 0.2248], ["Si", 0.1667, 0.8333, 0.2248], ["Si", 0.0, 0.0, 0.2248], ["Si", 0.1667, 0.3333, 0.2248], ["Si", 0.3333, 0.6667, 0.2248], ["Si", 0.3333, 0.1667, 0.2248], ["Si", 0.5, 0.5, 0.2248], ["Si", 0.6667, 0.8333, 0.2248], ["Si", 0.5, 1.0, 0.2248], ["Si", 0.6667, 0.3333, 0.2248], ["Si", 0.8333, 0.6667, 0.2248], ["Si", 0.8333, 0.1667, 0.2248], ["C", 0.1667, 0.6667, 0.2388], ["C", 0.3333, 0.0, 0.2388], ["C", 0.1667, 0.1667, 0.2388], ["C", 0.3333, 0.5, 0.2388], ["C", 0.5, 0.8333, 0.2388], ["C", 0.5, 0.3333, 0.2388], ["C", 0.6667, 0.6667, 0.2388], ["C", 0.8333, 0.0, 0.2388], ["C", 0.6667, 0.1667, 0.2388], ["C", 0.8333, 0.5, 0.2388], ["C", 0.0, 0.8333, 0.2388], ["C", 0.0, 0.3333, 0.2388], ["H", 0.1667, 0.6667, 0.2627], ["H", 0.3333, 0.0, 0.2627], ["H", 0.1667, 0.1667, 0.2627], ["H", 0.3333, 0.5, 0.2627], ["H", 0.5, 0.8333, 0.2627], ["H", 0.5, 0.3333, 0.2627], ["H", 0.6667, 0.6667, 0.2627], ["H", 0.8333, 0.0, 0.2627], ["H", 0.6667, 0.1667, 0.2627], ["H", 0.8333, 0.5, 0.2627], ["H", 0.0, 0.8333, 0.2627], ["H", 0.0, 0.3333, 0.2627], ["O", 0.0385, 0.3532, 0.714], ["O", 0.1779, 0.2646, 0.8252], ["Zr", 0.1331, 0.9711, 0.9346], ["Zr", 0.817, 0.7665, 0.7392], ["Sr", 0.3894, 0.1177, 0.7429], ["O", 0.5078, 0.0075, 0.9638], ["O", 0.3152, 0.4522, 0.702], ["Zr", 0.1707, 0.2884, 0.7396], ["O", 0.6688, 0.8343, 0.6488], ["O", 0.8206, 0.3347, 0.9144], ["O", 0.1442, 0.9329, 0.811], ["O", 0.9268, 0.8797, 0.9127], ["O", 0.525, 0.3209, 0.6961], ["O", 0.2707, 0.9467, 0.7032], ["O", 0.4118, 0.2131, 0.8356], ["O", 0.6864, 0.6128, 0.7097], ["Zr", 0.3635, 0.323, 0.6766], ["O", 0.1643, 0.3473, 0.9621], ["O", 0.4905, 0.1111, 0.9015], ["O", 0.6805, 0.2669, 0.8068], ["Zr", 0.3797, 0.54, 0.9278], ["O", 0.4817, 0.5343, 0.8275], ["O", 0.9934, 0.1423, 0.7586], ["Zr", 0.0307, 0.734, 0.7922], ["O", 0.2365, 0.1782, 0.7726], ["O", 0.6486, 0.2211, 0.7399], ["O", 0.2035, 0.0907, 0.8937], ["Zr", 0.496, 0.9092, 0.8819], ["O", 0.8671, 0.5997, 0.7582], ["O", 0.5671, 0.634, 0.9074], ["Zr", 0.0135, 0.5287, 0.7345], ["Zr", 0.3749, 0.3656, 0.8013], ["O", 0.2019, 0.1654, 0.7051], ["Zr", 0.3351, 0.835, 0.678], ["O", 0.923, 0.8512, 0.779], ["Sr", 0.0577, 0.8437, 0.8637], ["Sr", 0.5304, 0.6849, 0.6883], ["O", 0.6395, 0.0932, 0.8508], ["O", 0.0187, 0.5152, 0.9624], ["O", 0.363, 0.9092, 0.8505], ["O", 0.1499, 0.8128, 0.9097], ["O", 0.2744, 0.4497, 0.7716], ["O", 0.48, 0.988, 0.6481], ["O", 0.3236, 0.6592, 0.65], ["Zr", 0.8242, 0.9621, 0.9336], ["O", 0.8043, 0.6701, 0.855], ["O", 0.8299, 0.1712, 0.6496], ["Zr", 0.1133, 0.222, 0.8736], ["O", 0.509, 0.4956, 0.6493], ["O", 0.1727, 0.8342, 0.965], ["O", 0.3814, 0.7445, 0.9097], ["Zr", 0.4163, 0.2349, 0.8806], ["O", 0.6776, 0.8394, 0.9636], ["Sr", 0.6429, 0.1718, 0.6845], ["Zr", 0.8015, 0.0409, 0.8488], ["O", 0.8279, 0.1615, 0.9625], ["O", 0.9583, 0.8822, 0.707], ["O", 0.5247, 0.3738, 0.7727], ["Zr", 0.6399, 0.1578, 0.9347], ["O", 0.6734, 0.3429, 0.6471], ["O", 0.3083, 0.1487, 0.6483], ["O", 0.6811, 0.8381, 0.7398], ["O", 0.1591, 0.4999, 0.9133], ["O", 0.6587, 0.3207, 0.963], ["Zr", 0.1405, 0.4666, 0.6761], ["O", 0.0037, 0.0011, 0.6476], ["O", 0.32, 0.37, 0.8918], ["O", 0.9232, 0.3826, 0.7665], ["O", 0.8351, 0.6624, 0.648], ["O", 0.8597, 0.6899, 0.9645], ["Zr", 0.7282, 0.5075, 0.678], ["O", 0.2963, 0.1312, 0.9612], ["O", 0.1534, 0.6892, 0.7649], ["O", 0.9903, 0.1684, 0.9117], ["Sr", 0.0736, 0.4213, 0.8092], ["O", 0.8394, 0.0431, 0.8073], ["Zr", 0.6133, 0.6251, 0.863], ["Sr", 0.7989, 0.393, 0.8575], ["O", 0.5027, 0.8957, 0.7044], ["O", 0.4675, 0.9776, 0.7822], ["Sr", 0.7145, 0.5324, 0.9305], ["Zr", 0.7134, 0.3753, 0.7693], ["Zr", 0.4823, 0.0711, 0.8209], ["O", 0.3344, 0.6593, 0.9637], ["O", 0.5998, 0.4196, 0.8808], ["Sr", 0.7433, 0.0808, 0.7632], ["O", 0.9889, 0.0268, 0.8514], ["O", 0.4867, 0.4982, 0.9615], ["O", 0.9964, 0.0057, 0.9643], ["O", 0.2016, 0.6435, 0.7045], ["Sr", 0.8353, 0.0051, 0.6821], ["Zr", 0.9945, 0.3372, 0.9349], ["Zr", 0.1959, 0.6924, 0.9352], ["O", 0.0146, 0.4949, 0.6477], ["Sr", 0.4027, 0.753, 0.7543], ["O", 0.8676, 0.4822, 0.7025], ["Zr", 0.0474, 0.0562, 0.7991], ["Zr", 0.1281, 0.974, 0.6789], ["O", 0.9548, 0.2631, 0.8566], ["O", 0.9962, 0.5967, 0.824], ["O", 0.6845, 0.0133, 0.91], ["O", 0.1679, 0.8411, 0.6489], ["O", 0.6234, 0.8348, 0.8603], ["O", 0.1839, 0.3371, 0.6482]]}, "definitions": "The barrier for holes is the channel's valence edge less the insulator's, and that for electrons is the insulator's conduction edge less the channel's. By our own rule, the glass's valence edge passes over one filled level for every 20 anions, which in oxides usually puts it 0.2 to 0.7 eV under the highest, and with nitrogen can put it further. Its conduction edge passes over up to as many empty levels that are spread over fewer than ten atoms.", "run_times": ["r²SCAN and HSE06 on the channel's crystal (8 atoms): 8 s on 16 vCPUs (Intel Xeon).", "melt, quench and vibrations of the glass with PET-MAD, 6 runs (100 atoms): 2,258 to 2,387 s each on 4 vCPUs (AMD EPYC).", "r²SCAN relaxation of the glass in the DFT code, 6 runs (100 atoms): 114 to 453 s each on 16 vCPUs (AMD EPYC, Intel Xeon).", "levels of the glass in the DFT code, once with HSE06 and twice with dielectric-dependent PBE0, 6 runs (100 atoms): 224 to 895 s each on 16 vCPUs (AMD EPYC, Intel Xeon).", "melt and quench of the insulator on the channel with PET-MAD, 10 runs (272 atoms): 865 to 20,184 s each on 16 vCPUs (AMD EPYC, Intel Xeon).", "r²SCAN relaxation of the stack in the DFT code, 10 runs (368 atoms): 160 to 778 s each on 16 vCPUs (AMD EPYC, Intel Xeon)."]}